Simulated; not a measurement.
{"formula": "CuIn3Sb2Te2", "space_group": "P-4m2", "property": "band gap under pressure", "method": {"name": "r²SCAN+rVV10, from cells of slightly less and more volume with the shape and atoms relaxed, at 0 K", "program": "dft", "known_error": "In our tests of r²SCAN on nine mostly stiff crystals without moments, the gap's dE/d ln V was on average 1.0 eV from the measured one and its dE/dP 7 meV per GPa, though a soft crystal's error per GPa can be many times that."}, "notes": ["The remaining notes are on the crystal's structure and ground state.", "r²SCAN+rVV10 puts Cu's and Ag's filled d levels too high, so such a compound's gap is typically 0.6 to 1.1 eV too narrow, and can close.", "With spin–orbit coupling a gap in r²SCAN+rVV10 is usually too narrow, so it needn't be nearer the real one than the gap without."], "caution": "Some of these results are doubtful; see the notes after them.", "structure": {"cell": {"a": 4.518, "c": 12.637}, "sites": [["Cu", "1a", 0, 0, 0], ["In", "1d", 0, 0, 0.5], ["In", "2f", 0.5, 0.5, 0.2373], ["Sb", "2g", 0, 0.5, 0.3683], ["Te", "2g", 0, 0.5, 0.8983]], "relaxed_in": "r²SCAN+rVV10", "starting_structure": "a calculated one, made by putting other elements into a structure from the Materials Project or the Crystallography Open Database and relaxing it with the learned potential PET-OMat"}, "values": {"gap_slope_with_pressure_meV_per_GPa": 87.3, "gap_slope_with_log_volume_eV": -4.23, "least_direct_gap_slope_with_log_volume_eV": -4.23, "hydrostatic_bulk_modulus_GPa": 48.4}, "ground_state": {"method": "r²SCAN+rVV10", "program": "dft", "energy_above_hull_meV_per_atom": 13, "band_gap_eV": 0.13, "band_gap_with_spin_orbit_eV": 0.0, "magnetic_order": "none"}, "notes_on_the_results": {"notes": ["With 1% less and more volume (steps of 0.01 in ln V), and the shape and atoms relaxed, the pressure changes by +0.50 and −0.47 GPa, which is a bulk modulus of 48.4 GPa. Each 1% of volume changes a by 0.34% and c by 0.33%.", "The r²SCAN+rVV10 gap changes by +42 meV when squeezed and by −42 meV when stretched, so dE/d ln V is −4.23 eV and dE/dP is 87.3 meV per GPa.", "The gap stays direct, so the least direct gap has nearly the same slope.", "Spin–orbit coupling closes the gap in r²SCAN+rVV10, so these values, which leave it out, may be far off."]}, "run_times": {"this_property": ["r²SCAN+rVV10 relaxation in a fixed cell, 5 runs (8 atoms, 144 k-points): from 7 s (1 step) to 15 s (5 steps) on 16 vCPUs (AMD EPYC), summing to 63 s.", "r²SCAN+rVV10 single point with band energies, 3 runs (8 atoms): from 11 s (100 k-points, bands at 69 k-points) to 14 s (144 k-points, bands at 93 k-points) on 16 vCPUs (AMD EPYC), summing to 38 s.", "Together these used 27 vCPU-minutes."]}}